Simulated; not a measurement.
{"formula": "TmCu2Ge2", "space_group": "I4/mmm", "property": "electric field gradients and quadrupole couplings", "method": {"name": "r²SCAN", "program": "our DFT code", "known_error": "In our tests on 74 crystals, 83 quadrupole couplings of various elements lay typically 10% from the measured ones, and within 25% four times in five, though small ones can be far off."}, "notes": ["The gradients are for atoms at rest. Vzz is the tensor's principal value of largest size. A coupling is the size of eQVzz/h, for the isotope's tabulated quadrupole moment Q (Stone, IAEA, INDC(NDS)-0833, 2021).", "In our tests on five metals of lanthanides with 4f in the core, each relaxed in both codes, our DFT code's and VASP's gradients at atoms other than the lanthanide and Pt differed by up to a quarter, and small ones and their asymmetries by more.", "Any hyperfine field from the 4f moments of Tm is left out.", "The remaining notes are on the crystal's structure and ground state.", "Tm is calculated as trivalent, with its 4f electrons held in the core, so their moment and levels are left out. Its PAW file is pslibrary's, regenerated with an added f projector that was set by agreement with VASP."], "caution": "Some of these results are doubtful; see the notes after them.", "values": {"sites": {"Tm": {"Vzz_1e21_V_per_m2": null}, "Cu": {"Vzz_1e21_V_per_m2": -0.82, "asymmetry": 0.0, "Vzz_axis": "along c", "isotope": "63Cu", "quadrupole_coupling_size_MHz": 4.38, "highest_NQR_line_MHz": 2.19}, "Ge": {"Vzz_1e21_V_per_m2": 5.13, "asymmetry": 0.0, "isotope": "73Ge", "quadrupole_coupling_size_MHz": 24.3, "highest_NQR_line_MHz": 4.05}}}, "structure": {"cell": {"a": 3.984, "c": 10.262}, "sites": [["Tm", "2a", 0, 0, 0], ["Cu", "4d", 0, 0.5, 0.25], ["Ge", "4e", 0, 0, 0.382]], "relaxed_in": "r²SCAN", "starting_structure": "a calculated one from the Materials Project"}, "ground_state": {"method": "r²SCAN", "program": "our DFT code", "energy_above_hull_meV_per_atom": 0, "magnetic_order_without_4f_moments": "none"}, "notes_on_the_results": {"notes": ["In 10²¹ V/m², Vzz comes out as +2.8 (asymmetry 0.00) at Tm. That isn't given as a value, since the 4f electrons are frozen as a round shell, which leaves out their own gradient.", "By Löwdin's projections, Cu's d orbitals hold 9.71 electrons, and dxy + dx²−y² − (dxz + dyz)/2 − dz² is +0.03, with z along the axis of Vzz. These counts move charge from anions to cations, so they compare only between sites with like neighbours, and to about 0.03 electron. A positive imbalance makes Vzz more positive, but uneven p orbitals, which aren't counted, often outweigh it.", "At Ge, a coarser mesh of k-points may change the gradient by up to a quarter, or by 0.04 × 10²¹ V/m² where it is small.", "The remaining notes are on the crystal's structure and ground state.", "Learned potentials relaxed some other structures of this formula and put them higher, and DFT didn't calculate them, so one may still be lower."]}, "run_times": {"this_property": ["Our DFT code, r²SCAN single point with electric field gradients, 2 runs (5 atoms): 18 s (2,304 k-points) and 37 s (5,400 k-points) on 4 vCPUs (AMD EPYC).", "Our DFT code, r²SCAN single point (5 atoms, 1,125 k-points): 14 s on 4 vCPUs (AMD EPYC).", "Together these used 4.6 vCPU-minutes."]}}